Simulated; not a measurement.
{"formula": "SrAg6O4", "space_group": "Pnna", "property": "lattice thermal conductivity", "of": {"temperature_K": 600}, "method": {"name": "the phonons' Boltzmann equation with three-phonon, four-phonon and isotope scattering, and wave-like tunnelling between branches, on forces from r²SCAN", "program": "The DFT code, phono3py 4.13 and FourPhonon 1.3, with our own scripts for the force constants", "known_error": "In our tests near 300 K, some in PBEsol, crystals that were too anharmonic for this method or had imaginary modes came out at 0.3 to 4 times the measured value."}, "notes": ["An element's sites are numbered in the order in which the structure lists them.", "Wavevectors q are in the reciprocal axes of the conventional cell.", "The remaining notes are on the crystal's structure and ground state.", "r²SCAN puts Cu's and Ag's filled d levels too high, so such a compound's gap is typically 0.8 to 1.5 eV too narrow, and can close."], "caution": "Some of these results are doubtful; see the notes after them.", "values": {"conductivity_W_per_m_K": null}, "structure": {"cell": {"a": 6.497, "b": 12.459, "c": 8.937}, "sites": [["Ag", "4a", 0, 0, 0], ["Ag", "4d", 0.0933, 0.25, 0.25], ["Ag", "8e", 0.076, 0.739, 0.4604], ["Ag", "8e", 0.2076, 0.1212, 0.7355], ["Sr", "4c", 0.25, 0, 0.382], ["O", "8e", 0.0457, 0.6199, 0.917], ["O", "8e", 0.0923, 0.6033, 0.3268]], "relaxed_in": "r²SCAN", "starting_structure": "a measured one from the Crystallography Open Database"}, "ground_state": {"method": "r²SCAN", "program": "dft", "energy_above_hull_meV_per_atom": 2, "magnetic_order": "none"}, "notes_on_the_results": {"notes": ["The conductivity isn't settled, since in displacements as large as thermal motion's at 600 K the cubic forces are 35.9% of the harmonic ones, and we trust force constants of the lattice at rest only up to 30%. The fitted force constants give no imaginary phonon.", "Its phonons' widths are on average 13.6% of their frequencies, where we trust this perturbation theory only up to 8%. Without four-phonon scattering, whose calculated rates are unsure once they are so high, the mean width would be 7.2%. The solution itself came to 0.51 W/(m K), as a mean over directions. That and the figures below may be far off, and count as no values. In our tests, crystals that were too anharmonic mostly came out at 0.4 to 0.9 times their measured conductivities, but CuI at 4 times. The force constants were fitted to the forces in 36 randomly displaced supercells, with Born charges found by perturbation theory with r²SCAN.", "By direction, the solution came to 0.45 W/(m K) along a, 0.51 along b and 0.56 along c.", "The heat capacity is 2.44 MJ/(m³ K). In displacements as large as classical thermal motion's, the cubic forces are 36% of the harmonic ones. The strongest bonds set that figure, which says little of a loosely held atom. Over all the modes, most of which carry little heat, the phonons' widths are on average 13.6% of their frequencies, and would be 7.2% without four-phonon scattering. Four-phonon collisions make 33% of the scattering of those that carry the heat.", "Half of the heat is carried by phonons below 26 cm⁻¹, and nine tenths below 139, in a spectrum that reaches 535 and whose widest gap runs from 260 to 336. Half is carried by free paths of over 2.7 nm, in modes that hold 0.67% of the heat capacity. Half is carried by phonons that are faster than 1.2 km/s, and half by those that live longer than 2.1 ps. These medians follow whichever modes still carry the heat, so more scattering can raise them.", "By frequency, in steps of 50 cm⁻¹ from zero, the shares of the heat are 72, 12, 8, 2, 1, 0, 0 and 2%, with 4% above 400. By branch, counted from the lowest at each wavevector, the first 6 carry 22, 28, 4, 7, 4 and 1%, and the other 126 together 34%.", "These are the 8 modes with the largest shares of the heat on this mesh of 105 wavevectors, each with its number of equivalent wavevectors, its frequency, speed and lifetime, and their joint share: branch 2 at q = (1/7, 0, 1/5), ×4, 15 cm⁻¹, 1.4 km/s, 9.5 ps, 4.3%; branch 4 at q = (0, 0, 1/5), ×2, 26 cm⁻¹, 3.1 km/s, 3.1 ps, 3.9%; branch 2 at q = (1/7, 1/3, 1/5), ×8, 21 cm⁻¹, 1.4 km/s, 3.7 ps, 3.3%; branch 1 at q = (1/7, 1/3, 1/5), ×8, 19 cm⁻¹, 1.2 km/s, 4.4 ps, 3.1%; branch 2 at q = (0, 1/3, 1/5), ×4, 18 cm⁻¹, 1.4 km/s, 5.5 ps, 3.0%; branch 2 at q = (1/7, 1/3, 0), ×4, 18 cm⁻¹, 1.4 km/s, 5.4 ps, 3.0%; branch 1 at q = (1/7, 0, 0), ×2, 9 cm⁻¹, 1.3 km/s, 14 ps, 3.0%; branch 2 at q = (0, 0, 1/5), ×2, 11 cm⁻¹, 1.5 km/s, 8.8 ps, 2.7%. The modes nearest Γ also stand for the longer waves that the mesh misses, so their shares, and those of the lowest frequencies, depend on the mesh. The four-phonon rates are sampled at random, so the lifetime and share of a mode that is scattered mostly that way can be far off.", "It would be 18% higher without four-phonon scattering, the same with one isotope of each element, and the same by relaxation times, which treat every collision as resisting the flow. Tunnelling between modes gives 72% of it, or 0.37 W/(m K), which is left out of the shares of the heat above. Our own correction for the longest sound waves, which phono3py's mesh samples poorly, gives 5% of the conductivity. In grains of 100 nm, whose walls scatter every phonon, it is 0.50 W/(m K), or 98% as much. That includes 0.37 W/(m K) of tunnelling, which was calculated again with the walls' scattering added to the modes' widths. Of the heat in those grains, tunnelling aside, half is carried below 26 cm⁻¹ and nine tenths below 142, and the lowest three branches carry 53%. With tunnelling, the conductivity within such a grain is 0.44 W/(m K) along a, 0.51 along b and 0.56 along c. Tunnelling isn't calculated again for the mean values without four-phonon scattering and with one isotope of each element, but is held at 0.37 W/(m K).", "By the fitted force constants, the lowest optical mode at Γ is 22 cm⁻¹, with 79% of its kinetic energy on Ag (31% on Ag1 and 28% on Ag4), 11% on Sr and 10% on O; and the lowest mode of the waves that double the cell, at q = (0, 1/2, 0), is 16 cm⁻¹, moving the atoms mostly along a, with 81% of its kinetic energy on Ag (27% on Ag4 and 22% on Ag1) and 10% on Sr. Under 40 cm⁻¹ the fit can be off by tens of cm⁻¹, and can hide a weak instability. A mode can be low because its atoms are heavy, so these shares needn't show which atom is held most loosely.", "At 600 K its phonons are strongly damped. Heat then also shifts their frequencies, which is left out, and can change the value by a third or more.", "A separate calculation of its harmonic spectrum, by frozen waves, found no imaginary mode at its own wavevectors."]}, "run_times": {"this_property": ["Drawing of randomly displaced supercells: 4 s on 4 vCPUs (AMD EPYC).", "r²SCAN single point, 40 runs: from 26 s (176 atoms, 2 k-points) to 2.5 min (220 atoms, 2×2×2 k-mesh) on 16 vCPUs, summing to 41 min.", "r²SCAN DFPT permittivity and Born charges with their ground state (44 atoms, 36 k-points, further k-points of its own for the field's response): 4.9 min on 16 vCPUs (AMD EPYC).", "phono3py and FourPhonon, phonon Boltzmann transport with three-phonon scattering and randomly sampled four-phonon processes, after a fit of force constants to given forces (44 atoms, 105 three-phonon q-points): 11 min on 16 vCPUs (AMD EPYC).", "Together these used 15 vCPU-hours."]}}